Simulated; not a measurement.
{"formula": "YCuZn6", "space_group": "R-3m", "property": "relaxed structure and formation energy", "method": {"name": "r²SCAN", "program": "dft", "known_error": "On alloys and other crystals with few anions or none in our tests, it missed measured formation enthalpies by 0.05 eV per atom and volumes by 1.5% on average. Its competing phases and elements may have used any of our builds. Put on one zero, their energies agreed within 0.13 meV per atom in nine of ten, but about one magnetic run in fifty ended in another state."}, "notes": ["A learned potential took the relaxation's first steps, and DFT finished it. No distortion of lower symmetry was looked for, except any that an order of spins or orbitals brings, so the crystal may be unstable against one.", "The hull is built from a list of measured and predicted phases of these elements, in the same method. Most of those were relaxed by a learned potential and then loosely by DFT, which in a few left the potential's cell as it was.", "In our tests the cohesive energies of 22 transition metals missed by 0.4 eV per atom on average, and a compound carries its elements' errors in proportion.", "The states at the Fermi level are averaged over about 0.1 eV.", "A label such as Zn1 counts that element's sites, in the structure's order.", "The formation energy is relative to hcp Y (ferromagnetic in r²SCAN, unlike the real metal; the moments lower that metal by about 40 meV per Y atom), fcc Cu and hcp Zn.", "Our list of phases has no other structure of this formula, so none was compared."], "values": {"formation_energy_eV_per_atom": -0.2, "energy_above_hull_meV_per_atom": 115, "cohesive_energy_eV_per_atom": 2.31, "band_gap_eV": 0.0, "states_at_fermi_level_per_eV_per_atom": 0.29, "unenhanced_sommerfeld_coefficient_mJ_per_K2_per_mol_of_atoms": 0.69, "density_g_per_cm3": 7.07, "volume_Å3_per_atom": 16.0, "magnetic_order": "none", "dimensions_of_bonding": 3, "is_polar": false, "nearest_neighbours_Å": {"Cu–Zn": 2.45, "Zn–Zn": 2.47, "Y–Zn": 2.99}, "neighbours": {"Y": "14 Zn (6 at 2.99, 6 at 3.30 and 2 at 3.38 Å)", "Cu": "8 Zn (2 at 2.45 and 6 at 2.56 Å) [cube]", "Zn1": "3 Cu at 2.56 Å, 10 Zn at 2.67 to 2.93 Å and 1 Y at 3.38 Å", "Zn2": "7 Zn (3 at 2.47, 3 at 2.67 and 1 at 2.79 Å), 3 Cu at 3.12 Å and 3 Y at 3.30 Å", "Zn3": "1 Cu at 2.45 Å, 6 Zn (3 at 2.47 and 3 at 2.91 Å) and 3 Y at 2.99 Å"}, "lowest_mixture_of_other_formulas": [{"formula": "Y2Cu3Zn14", "space_group": "R-3m", "share_of_atoms": 0.792, "formation_energy_eV_per_atom": -0.3, "structure_is_from": "our own calculations"}, {"formula": "Y3Zn11", "space_group": "Immm", "share_of_atoms": 0.146, "formation_energy_eV_per_atom": -0.381, "structure_is_from": "the Materials Project"}, {"formula": "YZn5", "space_group": "P6/mmm", "share_of_atoms": 0.062, "formation_energy_eV_per_atom": -0.345, "structure_is_from": "the Materials Project"}], "energy_above_that_mixture_meV_per_atom": 115}, "structure": {"cell": {"a": 4.192, "c": 25.229}, "sites": [["Y", "3a", 0, 0, 0], ["Cu", "3b", 0, 0, 0.5], ["Zn", "6c", 0, 0, 0.1338], ["Zn", "6c", 0, 0, 0.2444], ["Zn", "6c", 0, 0, 0.4029]], "relaxed_in": "r²SCAN", "before_relaxation": {"source": "a calculated one from the Alexandria database", "space_group": "R-3m", "cell": {"a": 4.263, "c": 25.374}, "sites": [["Y", "3a", 0, 0, 0], ["Cu", "3b", 0, 0, 0.5], ["Zn", "6c", 0, 0, 0.1334], ["Zn", "6c", 0, 0, 0.2467], ["Zn", "6c", 0, 0, 0.401]]}}, "notes_on_the_results": {"notes": ["No lower state came from starting with parallel or opposed spins."]}, "run_times": {"relaxation_and_ground_state": ["The learned potential PET-MAD, first guess at the structure, which DFT may not use (8 atoms): 12 s on 4 vCPUs (AMD EPYC).", "r²SCAN single point, 7 runs (8 atoms): from 6 s (338 k-points, light settings) to 13 s (338 k-points, spin-polarised, light settings) on 4 vCPUs, summing to 72 s.", "r²SCAN single point, 3 runs (16 atoms, spin-polarised, light settings): from 9 s (169 k-points) to 14 s (196 k-points) on 16 vCPUs (AMD EPYC), summing to 35 s.", "r²SCAN relaxation (8 atoms, 392 k-points, 4 steps): 6 s on 16 vCPUs (AMD EPYC).", "r²SCAN single point with band energies (8 atoms, 432 k-points, bands at 208 k-points): 5 s on 16 vCPUs (AMD EPYC).", "Together these used 18 vCPU-minutes."]}}